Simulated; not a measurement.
{"formula": "C18H17ClFNOS", "space_group": "P2_1", "property": "electric field gradients and quadrupole couplings", "method": {"name": "r²SCAN+rVV10", "program": "dft", "known_error": "In our tests on 74 crystals, 83 quadrupole couplings of various elements lay typically 10% from the measured ones, and within 25% four times in five, though small ones can be far off."}, "notes": ["The gradients are for atoms at rest. Vzz is the tensor's principal value of largest size. A coupling is the size of eQVzz/h, for the isotope's tabulated quadrupole moment Q (Stone, IAEA, INDC(NDS)-0833, 2021). A site's number counts its element's sites in the structure's order.", "Our tests had no ²H, and no ¹⁴N in a molecule. Where water or a CH₃, NH₃ or NH₄ group turns, a measured coupling is an average, and can be far smaller.", "The remaining notes are on the crystal's structure and ground state.", "In a crystal of molecules, the gap in r²SCAN+rVV10 was typically 35 to 45% narrower than by G₀W₀ in our tests."], "caution": "Some of these results are doubtful; see the notes after them.", "structure": {"cell": {"a": 9.774, "b": 8.475, "c": 10.398, "beta": 111.17}, "sites": [["C", "2a", -0.006, 0, 0.2584], ["C", "2a", 0.0349, 0.8037, 0.4838], ["C", "2a", 0.1023, 0.3099, 0.6222], ["C", "2a", 0.1213, 0.4093, 0.7337], ["C", "2a", 0.1318, 0.9942, 0.3647], ["C", "2a", 0.1502, 0.8949, 0.478], ["C", "2a", 0.1645, 0.0925, 0.991], ["C", "2a", 0.1779, 1.0017, 0.8846], ["C", "2a", 0.2233, 0.6128, 0.2774], ["C", "2a", 0.2369, 0.4889, 0.3898], ["C", "2a", 0.2467, 0.1713, 0.2429], ["C", "2a", 0.2581, 0.0695, 0.127], ["C", "2a", 0.2864, 0.8881, 0.9156], ["C", "2a", 0.3727, 0.4065, 0.1776], ["C", "2a", 0.3732, 0.2909, 0.2913], ["C", "2a", 0.3692, 0.3868, 0.4125], ["C", "2a", 0.3687, 0.9564, 0.1558], ["C", "2a", 0.3828, 0.8659, 0.0504], ["H", "2a", 0.0243, 0.5738, 0.8312], ["H", "2a", 0.0524, 0.7262, 0.5714], ["H", "2a", 0.081, 0.1837, 0.9675], ["H", "2a", 0.1069, 1.0189, 0.778], ["H", "2a", 0.1252, 0.6844, 0.2587], ["H", "2a", 0.1926, 0.2392, 0.6168], ["H", "2a", 0.138, 0.416, 0.3586], ["H", "2a", 0.1444, 0.2382, 0.2022], ["H", "2a", 0.2272, 0.4167, 0.8169], ["H", "2a", 0.2567, 0.8895, 0.5608], ["H", "2a", 0.248, 0.5476, 0.4865], ["H", "2a", 0.3177, 0.6926, 0.3116], ["H", "2a", 0.3481, 0.0417, 0.4223], ["H", "2a", 0.3798, 0.3425, 0.0893], ["H", "2a", 0.4447, 0.9377, 0.2603], ["H", "2a", 0.4682, 0.484, 0.2164], ["H", "2a", 0.4778, 0.2266, 0.326], ["O", "2a", 0.4763, 0.392, 0.5194], ["N", "2a", 0.2487, 0.0868, 0.3649], ["S", "2a", 0.2081, 0.5243, 0.1146], ["Cl", "2a", 0.4794, 0.2269, 0.9152], ["F", "2a", 0.3001, 0.7984, 0.8144]], "relaxed_in": "r²SCAN+rVV10", "starting_structure": "a measured one from the Crystallography Open Database"}, "values": {"sites": {"C1": {"Vzz_1e21_V_per_m2": 1.87, "asymmetry": 0.3}, "C2": {"Vzz_1e21_V_per_m2": 3.14, "asymmetry": 0.09}, "C3": {"Vzz_1e21_V_per_m2": 2.25, "asymmetry": 0.19}, "C4": {"Vzz_1e21_V_per_m2": 3.16, "asymmetry": 0.13}, "C5": {"Vzz_1e21_V_per_m2": -2.86, "asymmetry": 0.67}, "C6": {"Vzz_1e21_V_per_m2": 1.82, "asymmetry": 0.45}, "C7": {"Vzz_1e21_V_per_m2": 2.72, "asymmetry": 0.09}, "C8": {"Vzz_1e21_V_per_m2": 2.24, "asymmetry": 0.28}, "C9": {"Vzz_1e21_V_per_m2": 2.18, "asymmetry": 0.64}, "C10": {"Vzz_1e21_V_per_m2": -0.94, "asymmetry": 0.67}, "C11": {"Vzz_1e21_V_per_m2": 2.1, "asymmetry": 0.68}, "C12": {"Vzz_1e21_V_per_m2": 2.38, "asymmetry": 0.34}, "C13": {"Vzz_1e21_V_per_m2": 4.02, "asymmetry": 0.93}, "C14": {"Vzz_1e21_V_per_m2": 2.21, "asymmetry": 0.62}, "C15": {"Vzz_1e21_V_per_m2": -0.48, "asymmetry": 0.84}, "C16": {"Vzz_1e21_V_per_m2": 5.66, "asymmetry": 0.19}, "C17": {"Vzz_1e21_V_per_m2": 2.62, "asymmetry": 0.37}, "C18": {"Vzz_1e21_V_per_m2": 3.08, "asymmetry": 0.97}, "H1": {"Vzz_1e21_V_per_m2": 2.92, "asymmetry": 0.09, "isotope": "2H", "quadrupole_coupling_size_MHz": 0.202, "highest_NQR_line_MHz": 0.156}, "H2": {"Vzz_1e21_V_per_m2": 2.83, "asymmetry": 0.05, "isotope": "2H", "quadrupole_coupling_size_MHz": 0.195, "highest_NQR_line_MHz": 0.149}, "H3": {"Vzz_1e21_V_per_m2": 2.84, "asymmetry": 0.07, "isotope": "2H", "quadrupole_coupling_size_MHz": 0.196, "highest_NQR_line_MHz": 0.151}, "H4": {"Vzz_1e21_V_per_m2": 2.87, "asymmetry": 0.07, "isotope": "2H", "quadrupole_coupling_size_MHz": 0.198, "highest_NQR_line_MHz": 0.152}, "H5": {"Vzz_1e21_V_per_m2": 2.73, "asymmetry": 0.03, "isotope": "2H", "quadrupole_coupling_size_MHz": 0.189, "highest_NQR_line_MHz": 0.143}, "H6": {"Vzz_1e21_V_per_m2": 2.91, "asymmetry": 0.07, "isotope": "2H", "quadrupole_coupling_size_MHz": 0.201, "highest_NQR_line_MHz": 0.154}, "H7": {"Vzz_1e21_V_per_m2": 2.75, "asymmetry": 0.02, "isotope": "2H", "quadrupole_coupling_size_MHz": 0.19, "highest_NQR_line_MHz": 0.143}, "H8": {"Vzz_1e21_V_per_m2": 2.61, "asymmetry": 0.03, "isotope": "2H", "quadrupole_coupling_size_MHz": 0.18, "highest_NQR_line_MHz": 0.137}, "H9": {"Vzz_1e21_V_per_m2": 2.88, "asymmetry": 0.05, "isotope": "2H", "quadrupole_coupling_size_MHz": 0.199, "highest_NQR_line_MHz": 0.152}, "H10": {"Vzz_1e21_V_per_m2": 2.89, "asymmetry": 0.08, "isotope": "2H", "quadrupole_coupling_size_MHz": 0.2, "highest_NQR_line_MHz": 0.154}, "H11": {"Vzz_1e21_V_per_m2": 2.74, "asymmetry": 0.02, "isotope": "2H", "quadrupole_coupling_size_MHz": 0.189, "highest_NQR_line_MHz": 0.143}, "H12": {"Vzz_1e21_V_per_m2": 2.67, "asymmetry": 0.02, "isotope": "2H", "quadrupole_coupling_size_MHz": 0.184, "highest_NQR_line_MHz": 0.139}, "H13": {"Vzz_1e21_V_per_m2": 3.46, "asymmetry": 0.21, "isotope": "2H", "quadrupole_coupling_size_MHz": 0.239, "highest_NQR_line_MHz": 0.192}, "H14": {"Vzz_1e21_V_per_m2": 2.71, "asymmetry": 0.03, "isotope": "2H", "quadrupole_coupling_size_MHz": 0.187, "highest_NQR_line_MHz": 0.142}, "H15": {"Vzz_1e21_V_per_m2": 2.7, "asymmetry": 0.08, "isotope": "2H", "quadrupole_coupling_size_MHz": 0.187, "highest_NQR_line_MHz": 0.144}, "H16": {"Vzz_1e21_V_per_m2": 2.73, "asymmetry": 0.02, "isotope": "2H", "quadrupole_coupling_size_MHz": 0.188, "highest_NQR_line_MHz": 0.142}, "H17": {"Vzz_1e21_V_per_m2": 2.62, "asymmetry": 0.02, "isotope": "2H", "quadrupole_coupling_size_MHz": 0.181, "highest_NQR_line_MHz": 0.137}, "O": {"Vzz_1e21_V_per_m2": -18.2, "asymmetry": 0.28, "isotope": "17O", "quadrupole_coupling_size_MHz": 11.3, "highest_NQR_line_MHz": 3.33}, "N": {"Vzz_1e21_V_per_m2": -9.95, "asymmetry": 0.2, "isotope": "14N", "quadrupole_coupling_size_MHz": 4.92, "highest_NQR_line_MHz": 3.94}, "S": {"Vzz_1e21_V_per_m2": -26.4, "asymmetry": 0.59, "isotope": "33S", "quadrupole_coupling_size_MHz": 44.3, "highest_NQR_line_MHz": 23.4}, "Cl": {"Vzz_1e21_V_per_m2": 35.8, "asymmetry": 0.11, "Vzz_axis": "towards a neighbouring C", "isotope": "35Cl", "quadrupole_coupling_size_MHz": 70.8, "highest_NQR_line_MHz": 35.5}, "F": {"Vzz_1e21_V_per_m2": 27.8, "asymmetry": 0.17}}}, "ground_state": {"method": "r²SCAN+rVV10", "program": "dft", "energy_above_hull_meV_per_atom": 222, "magnetic_order": "none"}, "notes_on_the_results": {"notes": ["Among the atoms of Cl, Vzz lies along 2 different directions.", "By Löwdin's projections, Cl's p orbital along the axis of Vzz holds 1.26 electrons, and the two across it 1.93 each on average. These counts move charge from anions to cations, so they compare only between sites with like neighbours, and to about 0.03 electron. In our tests such counts followed large changes of a gradient, but not always those of about 10%.", "Where the asymmetry is near 1, Vzz's sign and axis say little.", "The remaining notes are on the crystal's structure and ground state.", "Its volume ends 6% smaller than in the measured structure from which it began. The calculation leaves out thermal and zero-point expansion."]}, "run_times": {"this_property": ["r²SCAN+rVV10 single point with electric field gradients (80 atoms, 60 k-points): 34 s on 16 vCPUs (AMD EPYC).", "r²SCAN+rVV10 single point (80 atoms, 60 k-points): 40 s on 16 vCPUs (AMD EPYC).", "Together these used 20 vCPU-minutes."]}}